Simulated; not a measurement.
{"formula": "Cd2Ta2O7", "space_group": "Fd-3m", "property": "relaxed structure and formation energy", "method": {"name": "r²SCAN", "program": "dft", "known_error": "On oxides and halides in our tests, it missed measured formation enthalpies by 0.07 eV per atom and volumes by 1% on average. Its competing phases and elements may have used any of our builds. Put on one zero, their energies agreed within 0.13 meV per atom in nine of ten, but about one magnetic run in fifty ended in another state."}, "notes": ["A learned potential took the relaxation's first steps, and DFT finished it. No distortion of lower symmetry was looked for, except any that an order of spins or orbitals brings, so the crystal may be unstable against one.", "The values with spin–orbit coupling rest on a further run, with no atom moved. All the others leave it out.", "The hull is built from a list of measured and predicted phases of these elements, in the same method. Most of those were relaxed by a learned potential and then loosely by DFT, which in a few left the potential's cell as it was.", "In our tests the cohesive energies of 22 transition metals missed by 0.4 eV per atom on average, and a compound carries its elements' errors in proportion.", "A label such as O1 counts that element's sites, in the structure's order.", "The formation energy is relative to hcp Cd, bcc Ta and O₂ molecules.", "The gap in r²SCAN is typically 20 to 30% too narrow, by our tests."], "values": {"formation_energy_eV_per_atom": -2.502, "energy_above_hull_meV_per_atom": 0, "cohesive_energy_eV_per_atom": 5.95, "band_gap_eV": 2.65, "gap_is_direct": false, "least_direct_gap_eV": 3.08, "density_g_per_cm3": 8.27, "volume_Å3_per_atom": 12.75, "magnetic_order": "none", "formation_energy_with_spin_orbit_eV_per_atom": -2.499, "band_gap_with_spin_orbit_eV": 2.63, "least_direct_gap_with_spin_orbit_eV": 3.04, "dimensions_of_bonding": 3, "is_polar": false, "nearest_neighbours_Å": {"Ta–O": 1.97, "Cd–O": 2.25}, "neighbours": {"Cd": "8 O (2 at 2.25 and 6 at 2.64 Å, the nearest two 180° apart)", "Ta": "6 O at 1.97 Å [TaO₆ octahedron]", "O1": "4 Cd at 2.25 Å", "O2": "2 Ta at 1.97 Å (138° apart) and 2 Cd at 2.64 Å"}, "shortest_distances_of_other_pairs_Å": {"Cd–Cd": 3.67, "Cd–Ta": 3.67, "Ta–Ta": 3.67}, "lowest_mixture_of_other_formulas": [{"formula": "CdTa2O6", "space_group": "Pbcn", "share_of_atoms": 0.818, "formation_energy_eV_per_atom": -2.75, "structure_is_from": "the Materials Project"}, {"formula": "CdO", "space_group": "Fm-3m", "share_of_atoms": 0.182, "formation_energy_eV_per_atom": -1.257, "structure_is_from": "the Materials Project"}], "energy_above_that_mixture_meV_per_atom": -24}, "measured": ["Measured at an unlisted temperature: a = 10.380 Å (Comptes Rendus Hebdomadaires des Seances de l'Academie des Sciences 240, 2340, 1955; COD 1001179). The relaxed volume is 0.3% larger. In the measured cell, the relaxed fractional coordinates put every atom within 0.08 Å of its measured place.", "Measured: band gap 3.35 eV.", "Measured: volume 12.71 Å³/atom (diffraction)."], "structure": {"origin_choice": 2, "cell": {"a": 10.391}, "sites": [["Cd", "16c", 0, 0, 0], ["Ta", "16d", 0.5, 0.5, 0.5], ["O", "8a", 0.125, 0.125, 0.125], ["O", "48f", 0.4321, 0.125, 0.125]], "relaxed_in": "r²SCAN", "before_relaxation": {"source": "a measured one from the Crystallography Open Database", "space_group": "Fd-3m", "origin_choice": 2, "cell": {"a": 10.38}, "sites": [["Cd", "16c", 0, 0, 0], ["Ta", "16d", 0.5, 0.5, 0.5], ["O", "8a", 0.125, 0.125, 0.125], ["O", "48f", 0.425, 0.125, 0.125]]}}, "notes_on_the_results": {"notes": ["Through its 8 O, Cd shares edges with 6 Cd and 6 Ta. Through its 6 O, Ta shares edges with 6 Cd, and corners with 6 Ta (Ta–O–Ta 138°).", "Learned potentials relaxed some other structures of this formula and put them higher, and DFT didn't calculate them. The nearest are in space groups C2/m and P-1, and are estimated to lie about 75 and 120 meV per atom higher.", "The relaxed crystal is itself among the listed phases, one from the Materials Project, and the Materials Project or the COD lists a sample in its space group.", "No moments survive from a start with parallel spins.", "The band gap is indirect, from L to Γ. The least direct gap lies at Γ."]}, "run_times": {"relaxation_and_ground_state": ["The learned potential PET-MAD, first guess at the structure, which DFT may not use (22 atoms): 14 s on 4 vCPUs (AMD EPYC).", "r²SCAN single point, 3 runs (22 atoms): from 5 s (3×3×3 k-mesh) to 8 s (3×3×3 k-mesh, spin-polarised) on 4 vCPUs, summing to 20 s.", "r²SCAN relaxation (22 atoms, 3×3×3 k-mesh, 5 steps): 6 s on 4 vCPUs (AMD EPYC 9R45).", "r²SCAN single point with band energies, 2 runs (22 atoms, 3×3×3 k-mesh): 7 s (bands at 5 k-points) and 11 s (bands at 21 k-points) on 4 vCPUs (Intel Xeon 6975P-C).", "r²SCAN+SOC single point with band energies (22 atoms, 3×3×3 k-mesh, bands at 8 k-points): 20 s on 4 vCPUs (AMD EPYC 9R45).", "Together these used 5.2 vCPU-minutes."]}}